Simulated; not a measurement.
{"formula": "AlWReO8", "space_group": "P3m1", "property": "relaxed structure and formation energy", "method": {"name": "r²SCAN+rVV10", "program": "our DFT code", "known_error": "On layered crystals in our tests, it missed measured formation enthalpies by 0.08 eV per atom and volumes by 1.9% on average. Its competing phases and elements may have used any of our builds. Put on one zero, their energies agreed within 0.13 meV per atom in nine of ten, but about one magnetic run in fifty ended in another state."}, "notes": ["A learned potential took the relaxation's first steps, and DFT finished it. No distortion of lower symmetry was looked for, except any that an order of spins or orbitals brings, so the crystal may be unstable against one.", "The values with spin–orbit coupling rest on a further run, with no atom moved. All the others leave it out. In our tests on six compounds, our DFT code and VASP differed by 0.01 eV per atom on average in the coupling's effect on the formation energy.", "The hull is built from a list of measured and predicted phases of these elements, in the same method. Most of those were relaxed by a learned potential and then loosely by DFT, which in a few left the potential's cell as it was.", "In our tests the cohesive energies of 22 transition metals missed by 0.4 eV per atom on average, and a compound carries its elements' errors in proportion.", "A label such as O1 counts that element's sites, in the structure's order.", "The formation energy is relative to fcc Al, bcc W, hcp Re and O₂ molecules.", "Our list of phases has no other structure of this formula, so none was compared.", "In a wide-gap oxide of Ti, V, Nb, Ta, Mo or W, the gap in r²SCAN+rVV10 is typically 0 to 15% below the measured edge of absorption, by our tests."], "values": {"formation_energy_eV_per_atom": -2.275, "energy_above_hull_meV_per_atom": 24, "cohesive_energy_eV_per_atom": 6.18, "band_gap_eV": 3.5, "gap_is_direct": false, "least_direct_gap_eV": 3.55, "density_g_per_cm3": 5.57, "volume_Å3_per_atom": 14.24, "magnetic_order": "none", "formation_energy_with_spin_orbit_eV_per_atom": -2.264, "band_gap_with_spin_orbit_eV": 3.45, "least_direct_gap_with_spin_orbit_eV": 3.49, "dimensions_of_bonding": 2, "is_polar": true, "nearest_neighbours_Å": {"Re–O": 1.7, "W–O": 1.74, "Al–O": 1.81}, "neighbours": {"Al": "6 O (3 at 1.81 and 3 at 1.95 Å) [AlO₆ octahedron, angles 87 to 94°]", "W": "4 O (1 at 1.74 and 3 at 1.78 Å) [WO₄ tetrahedron]", "Re": "4 O (1 at 1.70 and 3 at 1.73 Å) [ReO₄ tetrahedron]", "O1": "1 W at 1.74 Å", "O2": "1 Re at 1.70 Å", "O3": "1 W at 1.78 Å and 1 Al at 1.81 Å (W–O–Al 167°)", "O4": "1 Re at 1.73 Å and 1 Al at 1.95 Å (Re–O–Al 161°)"}, "shortest_distances_of_other_pairs_Å": {"Al–W": 3.56, "Al–Re": 3.64}, "lowest_mixture_of_other_formulas": [{"formula": "AlRe3O12", "space_group": "R3c", "share_of_atoms": 0.485, "formation_energy_eV_per_atom": -1.94, "structure_is_by_analogy": true}, {"formula": "WO3", "space_group": "P-1", "share_of_atoms": 0.364, "formation_energy_eV_per_atom": -2.332, "structure_is_from": "the Materials Project"}, {"formula": "Al2O3", "space_group": "R-3c", "share_of_atoms": 0.151, "formation_energy_eV_per_atom": -3.369, "structure_is_from": "the Materials Project"}], "energy_above_that_mixture_meV_per_atom": 24}, "structure": {"cell": {"a": 5.525, "c": 5.925}, "sites": [["Al", "1a", 0, 0, 0], ["W", "1b", "1/3", "2/3", 0.2673], ["Re", "1c", "2/3", "1/3", 0.7037], ["O", "1b", "1/3", "2/3", 0.5611], ["O", "1c", "2/3", "1/3", 0.4166], ["O", "3d", 0.1589, 0.8411, 0.1646], ["O", "3d", 0.8381, 0.1619, 0.7988]], "relaxed_in": "r²SCAN+rVV10", "before_relaxation": {"source": "a calculated one, made by putting other elements into a structure from the Materials Project or the Crystallography Open Database and relaxing it with the learned potential PET-OMat", "space_group": "P3m1", "cell": {"a": 5.633, "c": 6.322}, "sites": [["Al", "1a", 0, 0, 0], ["W", "1b", "1/3", "2/3", 0.2523], ["Re", "1c", "2/3", "1/3", 0.7162], ["O", "1b", "1/3", "2/3", 0.5324], ["O", "1c", "2/3", "1/3", 0.4435], ["O", "3d", 0.1588, 0.8412, 0.1513], ["O", "3d", 0.8376, 0.1624, 0.8061]]}}, "notes_on_the_results": {"notes": ["Through its 6 O, Al shares corners with 3 W and 3 Re. Through its 4 O, W shares corners with 3 Al. Through its 4 O, Re shares corners with 3 Al.", "The strongest bonds, judged by their lengths, form layers, and the shortest contact between those is O–O at 3.10 Å.", "No moments survive from a start with parallel spins.", "The band gap is indirect, from a point near k = (0, 0.17, 0.08) to L. The least direct gap lies at Γ. Here k is in the reciprocal axes of the conventional cell."]}, "run_times": {"relaxation_and_ground_state": ["Our DFT code, r²SCAN+rVV10 single point, 2 runs (11 atoms): 7 s (48 k-points) and 10 s (4×4×4 k-mesh, spin-polarised) on 4 vCPUs (Intel Xeon).", "Our DFT code, r²SCAN+rVV10 relaxation (11 atoms, 4×4×4 k-mesh, 8 steps): 17 s on 4 vCPUs (Intel Xeon).", "Our DFT code, r²SCAN+rVV10 relaxation (11 atoms, 336 k-points, 2 steps): 6 s on 16 vCPUs (Intel Xeon).", "Our DFT code, r²SCAN+rVV10 single point with band energies, 3 runs (11 atoms, 4×4×4 k-mesh): from 5 s (bands at 15 k-points) to 17 s (bands at 42 k-points) on 4 vCPUs, summing to 38 s.", "Our DFT code, r²SCAN+rVV10+SOC single point with band energies (11 atoms, 48 k-points, bands at 8 k-points): 5 s on 16 vCPUs (Intel Xeon).", "Together these used 7.7 vCPU-minutes."]}}